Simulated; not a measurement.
{"formula": "Sr2Ru2Rh3B4", "space_group": "Fmmm", "property": "relaxed structure and formation energy", "method": {"name": "r²SCAN", "program": "dft", "known_error": "On alloys and other crystals with few anions or none in our tests, it missed measured formation enthalpies by 0.05 eV per atom and volumes by 1.5% on average. Its competing phases and elements may have used any of our builds. Put on one zero, their energies agreed within 0.13 meV per atom in nine of ten, but about one magnetic run in fifty ended in another state."}, "notes": ["A learned potential took the relaxation's first steps, and DFT finished it. No distortion of lower symmetry was looked for, except any that an order of spins or orbitals brings, so the crystal may be unstable against one.", "The hull is built from a list of measured and predicted phases of these elements, in the same method. Most of those were relaxed by a learned potential and then loosely by DFT, which in a few left the potential's cell as it was.", "In our tests the cohesive energies of 22 transition metals missed by 0.4 eV per atom on average, and a compound carries its elements' errors in proportion.", "The states at the Fermi level are averaged over about 0.1 eV.", "A label such as Rh1 counts that element's sites, in the structure's order.", "Our list of phases has no other structure of this formula, so none was compared."], "values": {"formation_energy_eV_per_atom": -0.517, "energy_above_hull_meV_per_atom": 16, "cohesive_energy_eV_per_atom": 5.72, "band_gap_eV": 0.0, "states_at_fermi_level_per_eV_per_atom": 0.44, "unenhanced_sommerfeld_coefficient_mJ_per_K2_per_mol_of_atoms": 1.03, "density_g_per_cm3": 7.65, "volume_Å3_per_atom": 14.4, "magnetic_order": "none", "dimensions_of_bonding": 3, "is_polar": false, "nearest_neighbours_Å": {"Ru–B": 2.1, "Rh–B": 2.18, "Sr–B": 3.08}, "neighbours": {"Sr": "8 B (2 at 3.08, 4 at 3.28 and 2 at 3.29 Å), 4 Ru at 3.11 Å, 6 Rh (2 at 3.23 and 4 at 3.29 Å) and 3 Sr (1 at 3.23 and 2 at 3.70 Å)", "Ru": "4 B at 2.10 Å, 2 Ru at 2.80 Å, 2 Rh at 2.83 Å and 4 Sr at 3.11 Å", "Rh1": "4 B at 2.26 Å, 4 Rh at 2.86 Å and 4 Sr at 3.23 Å", "Rh2": "4 B at 2.18 Å, 4 Rh (2 at 2.80 and 2 at 2.86 Å), 2 Ru at 2.83 Å and 4 Sr at 3.29 Å", "B": "2 Ru at 2.10 Å, 3 Rh (2 at 2.18 and 1 at 2.26 Å) and 4 Sr (1 at 3.08, 2 at 3.28 and 1 at 3.29 Å)"}, "lowest_mixture_of_other_formulas": [{"formula": "SrRh2B2", "space_group": "Fddd", "share_of_atoms": 0.682, "formation_energy_eV_per_atom": -0.646, "structure_is_from": "the Materials Project"}, {"formula": "SrRu2B2", "space_group": "I4/mmm", "share_of_atoms": 0.227, "formation_energy_eV_per_atom": -0.405, "structure_is_from": "Alexandria"}, {"formula": "Ru", "share_of_atoms": 0.091}], "energy_above_that_mixture_meV_per_atom": 16}, "structure": {"cell": {"a": 5.6, "b": 9.998, "c": 11.316}, "sites": [["Sr", "8i", 0, 0, 0.3571], ["Ru", "8f", 0.25, 0.25, 0.25], ["Rh", "4a", 0, 0, 0], ["Rh", "8e", 0.25, 0.25, 0], ["B", "16m", 0, 0.1712, 0.1308]], "relaxed_in": "r²SCAN", "before_relaxation": {"source": "a calculated one, made by putting other elements into a structure from the Materials Project or the Crystallography Open Database and relaxing it with the learned potential PET-OMat", "space_group": "Fmmm", "cell": {"a": 5.614, "b": 10.1, "c": 11.361}, "sites": [["Sr", "8i", 0, 0, 0.3543], ["Ru", "8f", 0.25, 0.25, 0.25], ["Rh", "4a", 0, 0, 0], ["Rh", "8e", 0.25, 0.25, 0], ["B", "16m", 0, 0.1711, 0.13]]}}, "notes_on_the_results": {"notes": ["The formation energy is relative to fcc Sr (ferromagnetic in r²SCAN, unlike the real metal; the moments lower that metal by about 8 meV per Sr atom), hcp Ru, fcc Rh and α-rhombohedral B.", "No lower state came from starting with parallel or opposed spins."]}, "run_times": {"relaxation_and_ground_state": ["The learned potential PET-MAD, first guess at the structure, which DFT may not use (11 atoms): 17 s on 4 vCPUs (Intel Xeon).", "r²SCAN single point, 7 runs (11 atoms): from 10 s (256 k-points, light settings) to 28 s (240 k-points, spin-polarised, light settings) on 4 vCPUs (AMD EPYC), summing to 2.0 min.", "r²SCAN single point, 5 runs: from 10 s (11 atoms, 640 k-points) to 25 s (22 atoms, 128 k-points, spin-polarised, light settings) on 16 vCPUs (AMD EPYC), summing to 83 s.", "r²SCAN relaxation, 2 runs (11 atoms): 12 s (256 k-points, 6 steps) and 14 s (640 k-points, 5 steps) on 16 vCPUs (AMD EPYC).", "r²SCAN single point with band energies (11 atoms, 7×7×7 k-mesh, bands at 258 k-points): 11 s on 16 vCPUs (AMD EPYC).", "Together these used 41 vCPU-minutes."]}}